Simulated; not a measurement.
{"formula": "AgIn2PSe2", "space_group": "I-4m2", "property": "band gap", "method": {"name": "HSE06, without phonons or spin–orbit coupling, but for the values that name the coupling", "program": "dft", "known_error": "In our tests on 80 compounds of Cu or Ag, HSE06 missed the measured gap by 0.35 eV on average, and was usually too narrow."}, "values": {"band_gap_eV": 0.86, "gap_type": "direct", "valence_top_at": "Γ", "conduction_bottom_at": "Γ", "least_direct_gap_eV": 0.86, "band_gap_with_spin_orbit_eV": 0.81}, "structure": {"cell": {"a": 4.181, "c": 18.456}, "sites": [["Ag", "2a", 0, 0, 0], ["In", "4e", 0, 0, 0.329], ["P", "2c", 0, 0.5, 0.25], ["Se", "4f", 0, 0.5, 0.5865]], "relaxed_in": "r²SCAN+rVV10", "starting_structure": "a calculated one, made by putting other elements into a structure from the Materials Project or the Crystallography Open Database and relaxing it with the learned potential PET-OMat"}, "ground_state": {"method": "r²SCAN+rVV10", "program": "dft", "energy_above_hull_meV_per_atom": 16, "band_gap_eV": 0.33, "magnetic_order": "none"}, "notes_on_the_results": {"notes": ["The gap with spin–orbit coupling is HSE06's, less the 0.05 eV that the coupling takes from the gap in r²SCAN on this structure."]}, "run_times": {"this_property": ["HSE06 single point, 2 runs (6 atoms, 147 k-points): 22 to 24 s each on 16 vCPUs (AMD EPYC).", "r²SCAN single point, 2 runs (6 atoms): 6 s (64 k-points) and 14 s (243 k-points) on 4 vCPUs (Intel Xeon).", "r²SCAN single point with band energies, 3 runs (6 atoms, 144 k-points): from 6 s (bands at 3 k-points) to 18 s (bands at 92 k-points) on 4 vCPUs, summing to 35 s.", "r²SCAN+SOC single point with band energies (6 atoms, 100 k-points, with a search for the band edges): 58 s on 16 vCPUs (Intel Xeon).", "Together these used 31 vCPU-minutes.", "Of these, the runs added for a study of the band edges with spin–orbit coupling used 19 vCPU-minutes."]}}